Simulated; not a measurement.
{"formula": "C32H32N2O3", "space_group": "C2", "property": "band gap", "method": {"name": "HSE06, without phonons or spin–orbit coupling, but for the values that name the coupling", "program": "dft", "known_error": "In our tests on crystals of molecules or rare-gas atoms, HSE06's gap was 2 to 4.6 eV narrower than our G₀W₀'s and 3.8 narrower than one measured band gap, though 0.3 above one edge of absorption."}, "notes": ["Coordinates of k are in the reciprocal axes of the conventional cell."], "values": {"band_gap_eV": 4.36, "gap_type": "direct", "valence_top_at": "zone-boundary point k = (1, 0, 0)", "conduction_bottom_at": "zone-boundary point k = (1, 0, 0)", "least_direct_gap_eV": 4.36, "band_gap_with_spin_orbit_eV": 4.36}, "structure": {"cell": {"a": 18.032, "b": 5.444, "c": 12.286, "beta": 94.98}, "sites": [["C", "4c", 0.0555, 0, 0.2886], ["C", "4c", 0.0735, 0.4748, 0.6362], ["C", "4c", 0.1055, 0.3014, 0.0858], ["C", "4c", 0.1081, 0.3133, 0.9726], ["C", "4c", 0.1097, 0.6674, 0.6958], ["C", "4c", 0.1135, 0.2863, 0.5927], ["C", "4c", 0.1333, 0.0923, 0.2681], ["C", "4c", 0.1403, 0.1072, 0.146], ["C", "4c", 0.1452, 0.1323, 0.9183], ["C", "4c", 0.1771, 0.9296, 0.0897], ["C", "4c", 0.18, 0.9392, 0.9769], ["C", "4c", 0.1865, 0.6751, 0.7138], ["C", "4c", 0.1908, 0.2956, 0.6108], ["C", "4c", 0.1862, 0.7272, 0.3845], ["C", "4c", 0.1934, 0.9395, 0.3258], ["C", "4c", 0.2283, 0.487, 0.6717], ["H", "4c", 0.013, 0.1142, 0.2451], ["H", "4c", 0.0132, 0.4731, 0.6247], ["H", "4c", 0.0374, 0.9248, 0.9739], ["H", "4c", 0.0484, 0.5995, 0.0916], ["H", "4c", 0.0468, 0.0051, 0.3756], ["H", "4c", 0.0486, 0.8107, 0.2605], ["H", "4c", 0.0768, 0.8118, 0.7283], ["H", "4c", 0.0815, 0.4645, 0.9268], ["H", "4c", 0.0859, 0.136, 0.5476], ["H", "4c", 0.1388, 0.281, 0.2993], ["H", "4c", 0.137, 0.6298, 0.404], ["H", "4c", 0.147, 0.1472, 0.8304], ["H", "4c", 0.204, 0.7788, 0.1352], ["H", "4c", 0.2094, 0.7968, 0.9366], ["H", "4c", 0.2141, 0.8248, 0.7591], ["H", "4c", 0.2344, -0.0162, 0.5352], ["O", "2a", 0, 0.816, 0], ["O", "4c", 0.0694, 0.472, 0.1416], ["N", "4c", 0.2445, 0.142, 0.5766]], "relaxed_in": "r²SCAN+rVV10", "starting_structure": "a measured one from the Crystallography Open Database"}, "ground_state": {"method": "r²SCAN+rVV10", "program": "dft", "energy_above_hull_meV_per_atom": 144, "band_gap_eV": 3.61, "magnetic_order": "none"}, "notes_on_the_results": {"notes": ["Spin–orbit coupling doesn't change the gap in r²SCAN on this structure, and so is taken not to change HSE06's."]}, "run_times": {"this_property": ["HSE06 single point with band energies (69 atoms, 12 k-points, bands at 3 k-points): 48 s on 16 vCPUs (Intel Xeon).", "r²SCAN single point, 2 runs (69 atoms): 7 s (25 k-points) and 18 s (81 k-points) on 16 vCPUs (AMD EPYC).", "r²SCAN single point with band energies, 2 runs (69 atoms, 25 k-points): 19 s (bands at 35 k-points) and 21 s (bands at 5 k-points) on 16 vCPUs.", "r²SCAN+SOC single point with band energies (69 atoms, 25 k-points, with a search for the band edges over many further k-points): 91 s on 16 vCPUs (AMD EPYC).", "Together these used 54 vCPU-minutes.", "Of these, the runs added for a study of the band edges with spin–orbit coupling (methods run: r²SCAN, r²SCAN+SOC) used 42 vCPU-minutes.", "A calculation may also rest on runs that weren't added for it."]}}